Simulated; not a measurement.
{"molecule": "PtF5", "what": "How platinum pentafluoride ionises, takes up an electron and breaks into ions, in the gas", "formula": "F5Pt", "about": "Each species is calculated as one molecule in vacuum, in its lowest form found. Molecules are chosen to fill series, and some have never been made.", "series": ["The ions of MF5, in the gas", "The ions of PtFₙ, in the gas", "Ions by the loss of F from MF5, in the gas", "Ions by the loss of F from PtFₙ, in the gas"], "method": {"program": "PySCF 2.15.1, with density fitting. Our own code converges most of its orbitals, by direct minimisation, moves the atoms, and does some of its sums in a faster order.", "structures": "Relaxed in ωB97X-D3(BJ) and def2-TZVP (def2-SVP on C and H past 12 atoms), with core potentials beyond Kr, and with diffuse s and p functions for an anion. Differences of its forces gave the harmonic vibrations. Hirshfeld's charges and spins rest on spherical, spin-restricted Hartree–Fock atoms in their ground configurations, with fractional fillings.", "search": "A neutral's shapes, conformers and spins were searched with the learned potential OrbMol-v2, and then with DFT. Each ion was relaxed in its likely spins, first in def2-SVP, from the neutral's structure, from forms that the potential proposed and, with up to 8 atoms, from stretched and bent ones. It's the lowest form that any start reached, even if its bonds changed. Other isomers weren't searched for, and may lie lower.", "energies": "Differences of single points on those structures, with all electrons and scalar relativity (X2C), in x2c-TZVPPall with diffuse s, p and d functions (on H, x2c-TZVPall with a diffuse s). Each electronic state is the lowest found in ωB97X-D3(BJ), and the other methods start from it. Open shells are unrestricted, and so is a singlet where that was found to lower it. The main method is ωB97M-V, whose VV10 term is added after convergence, and B2GP-PLYP is a double hybrid. Each species has the spin that is lowest in ωB97M-V, unless all three other functionals put another lower. PBE0, and r²SCAN more so, tend to spread a hole or an extra electron too widely, which makes such ions too stable. An anion counts only if it holds its electron, in ωB97M-V and at its own structure, since the energy of one that doesn't depends on the basis.", "CCSD(T)": "On BHandHLYP's determinant of the same state, in x2c-QZVPPall with diffuse s to f functions (on H, x2c-TZVPPall with diffuse s and p). The empty orbitals are cut to the natural ones with fillings over about 10⁻⁴, and MP2 adds the rest. The valence is correlated, with the outer core of groups 1 to 12 and the filled d shell of groups 13 and 14. It isn't extrapolated to a complete basis.", "shared_terms": "Every method's value includes the same spin–orbit shift, from two-component X2C with Boettger's screening, in a split-valence basis, with 30% exact and 70% non-collinear Slater exchange, whose spin part is scaled where a transition metal's spin would otherwise change. In tests that scaling itself lowered a state by up to 0.14 eV (2% of an ionisation energy), and which states had it isn't recorded. The shift can also miss much of a degenerate level's lowering, which matters most in small radicals of heavy metals. Adiabatic values and thresholds are for 0 K, with the same unscaled zero-point energies. Vertical ones have none. An affinity is positive where the anion lies below the neutral.", "neutrals_whose_search_was_refined_in_PBE0-D3(BJ)_in_dft": ["PtF5", "PtF4"]}, "checks_against_measurements": ["On 24 measured vertical ionisation energies of transition metals' compounds (d⁰ and d¹⁰ halides and oxides, metallocenes and two carbonyls), ωB97M-V is off by a mean of 0.22 eV (2.3%), which passes the limit of 5% that was set beforehand, as do its trends. It had no case like this one, so this counts as unchecked.", "On 23 measured adiabatic ionisation energies of transition metals' compounds (small oxides, carbonyls, Cp compounds and three monofluorides), ωB97M-V is off by a mean of 0.22 eV (2.9%), which passes the limit of 5% that was set beforehand, as do its trends. It had no case like this one, so this counts as unchecked.", "On 36 measured adiabatic electron affinities of transition metals' compounds (mostly oxides and carbonyls, with only two halides), ωB97M-V is off by a mean of 0.20 eV (9.8%), which passes the limit of 12% that was set beforehand, as do its trends. It had no case like this one, so this counts as unchecked.", "On 14 measured vertical detachment energies (two thirds of them of metal halides' closed-shell anions), ωB97M-V is off by a mean of 0.13 eV (2.7%), but that is too few to judge. It gave no value for 1 more. Its mean signed error is -2.0%, and its largest is 0.22 eV. Its differences between related molecules are 17% off, and 5 of the 5 that are clearly not zero have the right sign. The other methods' mean errors are PBE0-D3(BJ) 11.1% on 14, r²SCAN-D4 15.0% on 14, B2GP-PLYP-D3(BJ) 5.4% on 14, CCSD(T) 1.2% on 14.", "On 16 measured thresholds of dissociative ionisation (of halomethanes, three hydrides and three carbonyls), ωB97M-V is off by a mean of 0.25 eV (2.1%), which passes the limit of 3% that was set beforehand, as do its trends. It had no case like this one, so this counts as unchecked.", "Vertical affinities and the other thresholds have no check of their own."], "check_of_the_search": "120 of these molecules, of up to 25 atoms, were drawn at random and calculated again from other starts, with twice the search. Of 63 main-group ones, 59 kept their ionisation energies and adiabatic affinity within 0.05 eV (about 0.5% of an ionisation energy), and in 1 a value changed by over 0.2 eV or only one search found the ion. Of 57 with a transition metal, 54 kept their ionisation energies and adiabatic affinity within 0.05 eV (about 0.5% of an ionisation energy), and in none a value changed by over 0.2 eV or only one search found the ion.", "check_in_a_second_code": "Psi4 1.11 repeated ωB97M-V's single points for 56 small molecules drawn at random, from its own first guess and with no search for the electronic state. Of 99 adiabatic ionisation energies and affinities, 88 agree within 0.02 eV (about 0.2% of an ionisation energy, or 1% of an affinity), and 9 differ by over 0.1 eV. In 8 of those Psi4's total energies are the higher, as they would be if it stopped in a higher state. The median difference is 0.3 meV. ", "doubts": ["Some of these results are doubtful; see the notes after them."], "ionisation": {"vertical_ionisation_energy": {"eV": {"ωB97M-V": 13.45, "PBE0-D3(BJ)": 13.04, "r²SCAN-D4": 12.47, "B2GP-PLYP-D3(BJ)": 13.14, "CCSD(T)": 13.25}, "agreement": "They agree on its sign, and span 0.98 eV (7% of ωB97M-V's).", "of_which_eV": {"spin–orbit": -0.02}}, "adiabatic_ionisation_energy": {"eV": {"ωB97M-V": 13.25, "PBE0-D3(BJ)": 12.89, "r²SCAN-D4": 12.42, "B2GP-PLYP-D3(BJ)": 12.93, "CCSD(T)": 13.17}, "agreement": "They agree on its sign, and span 0.83 eV (6% of ωB97M-V's).", "of_which_eV": {"zero-point": 0.01, "spin–orbit": 0.02}}, "the_ion's_relaxation_from_the_neutral's_structure_in_ωB97M-V_eV": -0.24, "the_orbital_that_is_emptied_in_ωB97M-V": {"percent_on": {"F 2p": 58, "Pt 5d": 41}, "rms_radius_Å": 1.6, "without_that_electron_it_is_a": "triplet"}}, "attachment": {"vertical_electron_affinity": {"eV": {"ωB97M-V": 5.62, "PBE0-D3(BJ)": 5.27, "r²SCAN-D4": 4.74, "B2GP-PLYP-D3(BJ)": 5.44, "CCSD(T)": 5.61}, "agreement": "They agree on its sign, and span 0.88 eV (16% of ωB97M-V's).", "of_which_eV": {"spin–orbit": -0.12}}, "adiabatic_electron_affinity": {"eV": {"ωB97M-V": 5.9, "PBE0-D3(BJ)": 5.53, "r²SCAN-D4": 5.1, "B2GP-PLYP-D3(BJ)": 5.74, "CCSD(T)": 5.89}, "agreement": "They agree on its sign, and span 0.80 eV (14% of ωB97M-V's).", "of_which_eV": {"zero-point": 0.03, "spin–orbit": -0.13}}, "anion's_vertical_detachment_energy": {"eV": {"ωB97M-V": 6.23, "PBE0-D3(BJ)": 5.84, "r²SCAN-D4": 5.27, "B2GP-PLYP-D3(BJ)": 6.01, "CCSD(T)": 6.14}, "agreement": "They agree on its sign, and span 0.96 eV (15% of ωB97M-V's).", "of_which_eV": {"spin–orbit": -0.14}}, "the_ion's_relaxation_from_the_neutral's_structure_in_ωB97M-V_eV": -0.27, "the_extra_electron's_orbital_in_the_relaxed_anion_in_ωB97M-V": {"percent_on": {"Pt 5d": 52, "F 2p": 46}, "rms_radius_Å": 1.5, "without_that_electron_it_is_a": "doublet"}}, "breaking": {"a_threshold_is": "The least energy that an electron has to bring, for two parts at rest in their lowest forms. An ion can appear later than that, since no barrier or rate of breaking is calculated, and attachment happens only at the molecule's resonances, which aren't calculated either. A negative threshold means that the step gives out energy. To break a bond into neutrals or an ion pair, an electron usually has to excite the molecule first, which can take several eV more than the energy given. Only the breaks that are listed were calculated, and another, such as one within a ligand or the loss of H2 or HX, may need less.", "breaks": [{"parts": [{"species": "PtF4", "name": "platinum tetrafluoride", "spins": {"PtF4": "triplet", "PtF4⁺": "quartet", "PtF4⁻": "doublet"}, "in_ωB97M-V_eV": {"adiabatic ionisation energy": 12.78, "adiabatic electron affinity": 5.34}}, {"species": "F", "name": "fluorine atom", "spins": {"F": "doublet", "F⁺": "triplet", "F⁻": "singlet"}, "in_ωB97M-V_eV": {"adiabatic ionisation energy": 17.43, "adiabatic electron affinity": 3.34}}], "thresholds": [{"bond dissociation energy at 0 K": "PtF5 → PtF4 + F", "eV": {"ωB97M-V": 1.27, "PBE0-D3(BJ)": 1.28, "r²SCAN-D4": 1.58, "B2GP-PLYP-D3(BJ)": 1.31, "CCSD(T)": 1.31}, "agreement": "They agree on its sign, and span 0.31 eV (24% of ωB97M-V's).", "of_which_eV": {"zero-point": -0.07, "spin–orbit": 0.01}}, {"dissociative ionisation": "e⁻ + PtF5 → PtF4⁺ + F + 2 e⁻", "eV": {"ωB97M-V": 14.05, "PBE0-D3(BJ)": 13.74, "r²SCAN-D4": 13.62, "B2GP-PLYP-D3(BJ)": 13.72, "CCSD(T)": 14.01}, "agreement": "They agree on its sign, and span 0.43 eV (3% of ωB97M-V's).", "of_which_eV": {"zero-point": -0.05, "spin–orbit": 0.24}, "dissociation_energy_of_PtF5⁺_into_these_in_ωB97M-V_eV": 0.79}, {"dissociative ionisation": "e⁻ + PtF5 → PtF4 + F⁺ + 2 e⁻", "eV": {"ωB97M-V": 18.7, "PBE0-D3(BJ)": 18.71, "r²SCAN-D4": 19.1, "B2GP-PLYP-D3(BJ)": 18.68, "CCSD(T)": 18.64}, "agreement": "They agree on its sign, and span 0.46 eV (2% of ωB97M-V's).", "of_which_eV": {"zero-point": -0.07, "spin–orbit": 0.01}, "dissociation_energy_of_PtF5⁺_into_these_in_ωB97M-V_eV": 5.44}, {"dissociative attachment": "e⁻ + PtF5 → PtF4⁻ + F", "eV": {"ωB97M-V": -4.07, "PBE0-D3(BJ)": -3.79, "r²SCAN-D4": -3.16, "B2GP-PLYP-D3(BJ)": -3.94, "CCSD(T)": -4.06}, "agreement": "They agree on its sign, and span 0.91 eV (22% of ωB97M-V's).", "of_which_eV": {"zero-point": -0.09, "spin–orbit": -0.01}, "dissociation_energy_of_PtF5⁻_into_these_in_ωB97M-V_eV": 1.83}, {"dissociative attachment": "e⁻ + PtF5 → PtF4 + F⁻", "eV": {"ωB97M-V": -2.07, "PBE0-D3(BJ)": -1.94, "r²SCAN-D4": -1.71, "B2GP-PLYP-D3(BJ)": -2.04, "CCSD(T)": -2.03}, "agreement": "They agree on its sign, and span 0.36 eV (17% of ωB97M-V's).", "of_which_eV": {"zero-point": -0.07, "spin–orbit": 0.01}, "dissociation_energy_of_PtF5⁻_into_these_in_ωB97M-V_eV": 3.83}, {"ion pair": "e⁻ + PtF5 → PtF4⁺ + F⁻ + e⁻", "eV": {"ωB97M-V": 10.71, "PBE0-D3(BJ)": 10.52, "r²SCAN-D4": 10.33, "B2GP-PLYP-D3(BJ)": 10.37, "CCSD(T)": 10.67}, "agreement": "They agree on its sign, and span 0.38 eV (4% of ωB97M-V's).", "of_which_eV": {"zero-point": -0.05, "spin–orbit": 0.25}}]}], "notes": ["In ωB97M-V the lowest dissociative ionisation here is e⁻ + PtF5 → PtF4⁺ + F + 2 e⁻, at 14.05 eV. It's the lowest in the other methods too.", "In ωB97M-V the lowest dissociative attachment here is e⁻ + PtF5 → PtF4⁻ + F, at -4.07 eV. It's the lowest in the other methods too."]}, "structures": [{"species": "PtF5", "spin": "doublet", "⟨S²⟩_in_ωB97M-V": 0.75, "in_ωB97X-D3(BJ)": {"parts": [{"part": "Pt", "count": 1, "Hirshfeld_charge_e": 1.01, "Hirshfeld_spin": 0.58}, {"part": "F", "count": 4, "distances_Å": {"Pt–F": 1.858}, "Hirshfeld_charge_e": -0.22, "Hirshfeld_spin": 0.11}, {"part": "F", "count": 1, "distances_Å": {"Pt–F": 1.844}, "Hirshfeld_charge_e": -0.12, "Hirshfeld_spin": -0.02}], "angles_degrees": {"F–Pt–F": [90, 92, 176]}, "zero_point_energy_eV": 0.308, "harmonic_wavenumbers_cm⁻¹": "128 132 214 231 233 273 278 643 701 705 706 724", "atoms_Å": "Pt 0.000 0.000 0.000; F -0.160 -0.977 -1.572; F -0.778 -1.398 0.945; F 1.701 -0.642 0.305; F 0.647 1.447 -0.969; F 0.030 1.026 1.549"}}, {"species": "PtF5⁺", "spin": "triplet", "⟨S²⟩_in_ωB97M-V": 2.01, "spins_relaxed": ["singlet", "triplet", "quintet"], "electronic_energies_of_other_low_spins_over_this_one_eV": {"singlet": {"ωB97M-V": 0.17, "PBE0-D3(BJ)": 0.15, "r²SCAN-D4": 0.13, "B2GP-PLYP-D3(BJ)": 0.16, "note": "This is a mixture of spins (⟨S²⟩ is 1.01 in ωB97M-V), so the pure singlet's gap may differ much. It's probably about twice as large."}, "quintet": {"ωB97M-V": 0.49, "PBE0-D3(BJ)": 0.57, "r²SCAN-D4": 0.89, "B2GP-PLYP-D3(BJ)": 0.5}}, "starts_relaxed": {"by the learned potential": 54, "by DFT": 21}, "in_ωB97X-D3(BJ)": {"parts": [{"part": "Pt", "count": 1, "Hirshfeld_charge_e": 1.24, "Hirshfeld_spin": 0.92}, {"part": "F", "count": 2, "distances_Å": {"Pt–F": 1.839}, "Hirshfeld_charge_e": -0.1, "Hirshfeld_spin": 0.21}, {"part": "F", "count": 2, "distances_Å": {"Pt–F": 1.807}, "Hirshfeld_charge_e": -0.03, "Hirshfeld_spin": 0.3}, {"part": "F", "count": 1, "distances_Å": {"Pt–F": 1.804}, "Hirshfeld_charge_e": 0.02, "Hirshfeld_spin": 0.07}], "angles_degrees": {"F–Pt–F": [90, 91, 99, 162, 178]}, "zero_point_energy_eV": 0.32, "harmonic_wavenumbers_cm⁻¹": "156 159 166 204 269 271 277 698 728 736 741 750", "atoms_Å": "Pt 0.000 0.000 0.000; F -0.172 -0.974 -1.550; F -0.940 -1.261 0.891; F 1.664 -0.648 0.254; F 0.409 1.469 -0.970; F 0.118 0.993 1.543"}}, {"species": "PtF5⁻", "spin": "singlet", "spins_relaxed": ["singlet", "triplet"], "starts_relaxed": {"by the learned potential": 40, "by DFT": 13}, "in_ωB97X-D3(BJ)": {"parts": [{"part": "Pt", "count": 1, "Hirshfeld_charge_e": 0.73}, {"part": "F", "count": 4, "distances_Å": {"Pt–F": 1.93}, "Hirshfeld_charge_e": -0.38}, {"part": "F", "count": 1, "distances_Å": {"Pt–F": 1.861}, "Hirshfeld_charge_e": -0.23}], "angles_degrees": {"F–Pt–F": [90, 93, 173]}, "zero_point_energy_eV": 0.277, "harmonic_wavenumbers_cm⁻¹": "106 110 186 201 238 257 258 598 598 599 614 694", "atoms_Å": "Pt 0.000 0.000 0.000; F -1.722 -0.478 -0.727; F 0.248 -1.664 0.796; F 0.839 -0.537 -1.653; F -0.868 0.738 1.557; F 1.693 0.676 0.633"}}], "notes_on_the_results": {"doubts": ["CCSD(T) is unsure, since its triples move it by 0.62 eV for the vertical ionisation energy.", "In the reference determinant of B2GP-PLYP-D3(BJ), PtF5⁺ at the neutral's structure is a mixture of spins (⟨S²⟩ is 2.17, against 2.00 for a pure triplet), which makes B2GP-PLYP-D3(BJ) less sure."]}, "run_times": ["ωB97X-D3(BJ) relaxations of a neutral species, with its vibrations, and its single points in four functionals and with spin–orbit coupling, and its ions at that structure, its Hartree–Fock orbitals and its dipole in small fields, in PySCF (6 atoms): 1,194 s on 8 vCPUs (AMD EPYC).", "CCSD(T) in a quadruple-zeta basis, in PySCF, 6 runs (6 atoms): 489 to 2,448 s each on 32 vCPUs (AMD EPYC, Intel Xeon).", "search over the ions' shapes, conformers and spins, with the learned potential OrbMol-v2, 2 runs (5 to 6 atoms): 34 to 42 s each on 4 vCPUs (AMD EPYC).", "ωB97X-D3(BJ) relaxations of a cation, with its vibrations, and its single points in four functionals and with spin–orbit coupling, in PySCF (6 atoms): 1,964 s on 8 vCPUs (AMD EPYC).", "ωB97X-D3(BJ) relaxations of an anion, with its vibrations, and its single points in four functionals and with spin–orbit coupling, in PySCF (6 atoms): 979 s on 8 vCPUs (AMD EPYC).", "ωB97X-D3(BJ) relaxations of a neutral species, with its vibrations, and its single points in four functionals and with spin–orbit coupling, and its ions at that structure, its Hartree–Fock orbitals and its dipole in small fields, in PySCF, 2 runs (1 to 5 atoms): 14 to 1,239 s each on 4 vCPUs (AMD EPYC).", "CCSD(T) in a quadruple-zeta basis, in PySCF, 6 runs (5 atoms): 939 to 1,802 s each on 16 vCPUs (AMD EPYC).", "ωB97X-D3(BJ) relaxations of a cation, with its vibrations, and its single points in four functionals and with spin–orbit coupling, in PySCF, 2 runs (1 to 5 atoms): 10 to 892 s each on 4 vCPUs (AMD EPYC).", "ωB97X-D3(BJ) relaxations of an anion, with its vibrations, and its single points in four functionals and with spin–orbit coupling, in PySCF, 2 runs (1 to 5 atoms): 13 to 866 s each on 4 vCPUs (AMD EPYC).", "CCSD(T) in a quadruple-zeta basis, in PySCF, 3 runs (1 atoms): 7 to 8 s each on 4 vCPUs (AMD EPYC)."]}